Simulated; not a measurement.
{"formula": "LiPuAsO", "space_group": "P4/nmm", "property": "band gap", "method": {"name": "HSE06, without phonons or spin–orbit coupling", "program": "dft", "known_error": "In our tests HSE06 left no gap in two magnets that are measured to have one of about 1 eV or more."}, "notes": ["The calculation keeps the crystal's symmetry, so it could miss a gap that needs orbitals or charges to order, or atoms to pair.", "The remaining notes are on the crystal's structure and ground state.", "A partly filled 5f shell has several states in r²SCAN, and a calculation can end in one that is up to 0.1 eV per atom above the lowest, with another gap and another ranking of the magnetic orders. In our tests, r²SCAN's volumes for metals with moments on plutonium ran from 6% too small to 10% too large.", "The ground state's moments on plutonium are the spins alone, without the orbital moments that spin–orbit coupling brings. The real moments on plutonium, and their order, may be quite different, and in many such metals they vanish.", "DFT can miss strong correlation in the 5f bands of plutonium, so the real states at the Fermi level may be quite different.", "r²SCAN can give a metal moments that are too large, or that the real one lacks, and can choose the wrong order."], "caution": "The crystal's structure or ground state is in some doubt; see the notes after the results.", "values": {"band_gap_eV": 0.0}, "structure": {"origin_choice": 2, "cell": {"a": 3.869, "c": 8.932}, "sites": [["Li", "2a", 0.75, 0.25, 0], ["Pu", "2c", 0.25, 0.25, 0.3584], ["As", "2c", 0.25, 0.25, 0.809], ["O", "2b", 0.75, 0.25, 0.5]], "relaxed_in": "r²SCAN", "starting_structure": "a calculated one from the Open Quantum Materials Database"}, "ground_state": {"method": "r²SCAN", "program": "dft", "energy_above_hull_meV_per_atom": 7, "band_gap_eV": 0.0, "band_gap_with_spin_orbit_eV": 0.0, "magnetic_order": "ferromagnetic", "kind_of_order_is_decided_in_this_method": false}, "notes_on_the_results": {"notes": ["It isn't counted as a half-metal in HSE06: the minority spin has a gap of 1.77 eV, but the Fermi level lies at or beyond its lower edge.", "The remaining notes are on the crystal's structure and ground state.", "The magnetic order is undecided, since the lowest states are too close to rank with confidence.", "A distortion to a lower symmetry strains the crystal by up to 0.4% and shifts atoms by up to 0.06 Å, which is averaged out in the structure that is given."]}, "run_times": {"this_property": ["HSE06 single point with band energies, 4 runs (8 atoms, 147 k-points, bands at 12 k-points, spin-polarised): 17 to 59 min each on 16 vCPUs (Intel Xeon), summing to 2.4 h.", "PBEsol+U single point, 3 runs (8 atoms, 18 k-points, spin-polarised): 8 to 68 s each on 4 vCPUs (Intel Xeon), summing to 92 s.", "PBEsol+U search for the lowest filling of the orbitals (8 atoms, 18 k-points, spin-polarised, light settings): 2.6 min on 4 vCPUs (Intel Xeon).", "HSE06 single point with band energies, with its SCF unconverged (8 atoms, 147 k-points, bands at 12 k-points, spin-polarised): 92 s on 16 vCPUs (Intel Xeon).", "Together these used 39 vCPU-hours."]}}